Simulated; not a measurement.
{"formula": "Cs2AgSbBr6", "space_group": "Fm-3m", "property": "Bader charges", "method": {"name": "r²SCAN+rVV10, with Bader's analysis of the density", "program": "our DFT code", "known_error": "In our tests on over 100 crystals, our DFT code's and VASP's mean charges of an element differed by 0.01 e in the median, and by about 0.3 e at most, in perchlorates, where our DFT code's match a calculation with all the electrons."}, "notes": ["A Bader charge is not an oxidation state: in a salt it's usually smaller, and in an alloy it also counts how the atoms share the space.", "Our own script averages the atoms' charges, and gives any maximum of the density on a bond between two like atoms of a non-metal or metalloid to those atoms.", "The values leave out spin–orbit coupling.", "The remaining notes are on the crystal's structure and ground state.", "r²SCAN+rVV10 puts Cu's and Ag's filled d levels too high, so such a compound's gap is typically 1 to 2 eV too narrow, and can close."], "structure": {"cell": {"a": 11.132}, "sites": [["Cs", "8c", 0.25, 0.25, 0.25], ["Ag", "4a", 0, 0, 0], ["Sb", "4b", 0.5, 0.5, 0.5], ["Br", "24e", 0.2496, 0, 0]], "relaxed_in": "r²SCAN+rVV10", "starting_structure": "a calculated one from the Materials Project"}, "values": {"mean_charges_e": {"Cs": 0.87, "Ag": 0.55, "Sb": 1.39, "Br": -0.61}, "mean_basin_volumes_Å3": {"Cs": 40.2, "Ag": 18.7, "Sb": 20.0, "Br": 37.6}}, "ground_state": {"method": "r²SCAN+rVV10", "program": "our DFT code", "energy_above_hull_meV_per_atom": 0, "magnetic_order": "none"}, "run_times": {"this_property": ["Our DFT code, r²SCAN+rVV10 single point with Bader charges (10 atoms, 5×5×5 k-mesh): 23 s on 4 vCPUs (Intel Xeon)."]}}